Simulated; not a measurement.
{"material": "amorphous SiO₂/largely crystalline HfO₂ with an oxide layer of 75% Mg and 25% Zr", "family": "dipole layers between amorphous silica and largely crystalline hafnia", "design": {"dopant": "Zr", "codopant": "Mg", "share": 75}, "added_cations_1e14_per_cm2": {"Mg": 5.44, "Zr": 1.81}, "method": "Learned potentials made this structure. NEP89 quenched the two films, and PET-MAD relaxed them, and then, with every mass set to 25 u, melted the middle of the stack at 5000 K, held it at 3200 K for 4.5 ps, cooled it to 1400 K in 9 ps and then to 100 K, and relaxed it. r²SCAN at 500 eV (PAW, Γ point, dipole correction) then relaxed it for up to 12 steps, towards 0.12 eV/Å. Atoms tagged 0 stayed where the potentials put them, and those tagged 2 moved as one body. The undoped stacks' and crystalline oxides' values were calculated beforehand in the DFT code, with the same PAW files. A threshold shift is the vacuum step of a blank, which is the same stack with a layer of HfO₂, less this stack's.", "check_against_measurements": "This method missed its check: for six elements, differences between mean shifts were 0.32 V off, where 0.25 was allowed and predicting no change gives 0.44. That supports a large change's direction, and not its size. The other quantities are unchecked. No measured shift was compared for Zr.", "limits": "There is no silicon channel, gate metal or fixed charge, and the layer was put at the interface by hand. The potentials have no explicit long-range electrostatics. PET-MAD's energies favour large dipoles more than r²SCAN's do, so it probably exaggerates differences between layers. The slab's free faces can set its gap. The melt's height is fixed by an assumed volume for each oxide, which the added thickness mostly repeats.", "note": "This is one small glass. Its step scatters from glass to glass by 0.6 to 1.2 V, depending on the layer, so only the mean of many is a prediction. A state's shares are as the DFT code divides it among the atoms, and another division would give other shares.", "zero_of_the_shifts": "The blank only adds HfO₂ to HfO₂, which should shift nothing, yet its vacuum step lies 0.26 ± 0.05 V from that of the stack with no layer, for an unknown cause. So the zero of these shifts is unsure by about that much, and those from the blank were mostly more negative than the measured ones. This layer's mean shift is negative from the blank and positive from the stack with no layer, so the calculation doesn't show which way it moves a threshold.", "threshold_shift_of_all_cells_V": {"mean": -0.155, "standard_error": 0.074, "cells": 128, "mean_from_the_stack_with_no_layer": 0.11}, "r2SCAN": {"vacuum_step_hafnia_less_silica_eV": -0.718, "slab_gap_eV": 4.14, "highest_filled_state_shares": {"O": 0.94, "Si": 0.0, "Hf": 0.06, "Zr": 0.0, "Mg": 0.0}, "lowest_empty_state_shares": {"O": 0.39, "Si": 0.0, "Hf": 0.6, "Zr": 0.0, "Mg": 0.0}, "threshold_shift_V": 0.17, "largest_force_left_eV_per_angstrom": 0.066, "dopants": {"Mg": {"effective_coordination_number": 4.25, "oxygen_bond_angstrom": 2.01, "share_of_its_oxygens_on_Si": 0.75, "share_of_its_oxygens_on_Hf": 0.35}, "Zr": {"effective_coordination_number": 5.01, "oxygen_bond_angstrom": 2.06, "share_of_its_oxygens_on_Si": 0.55, "share_of_its_oxygens_on_Hf": 0.36}}, "Si_O_Si_bridges": 39, "oxygens_on_one_Si": 18, "O_O_bonds": 0}, "structure_from_the_learned_potentials": {"cell_angstrom": [10.5, 10.5, 28.0], "elements": "O O Si Si O O O O O Si O O O Si Si Si O O Si O Si O O Si O Si O Si O O O O O O O Si Si O Si O Si Si Si O O O Si Si O Si O O O O Si O O Si O O O O O O Si O O O O O Si O Hf O O O O Hf Hf Hf O O O O O Hf O Hf O Hf O O O O Hf Hf O O Hf O O O Hf Hf Hf O O O O Hf O O Hf O O Hf Hf O O O O O O O O Hf O Hf O O O O Hf O O O Hf Hf O Hf O O Hf O O O Zr O Mg Mg Mg O O Mg Mg O O Zr O O O Mg", "tags": "010111000101001111101011001110110110000000100001010000011011101101010011221212221111212121112222121211121222112221121122122111121112122122211212111111111111111111", "positions_angstrom": [[4.548, 9.423, 6.113], [9.813, 3.446, 9.205], [1.286, 8.733, 8.722], [0.326, 2.234, 9.655], [3.614, 1.226, 12.952], [3.551, 0.444, 10.325], [8.358, 1.677, 8.284], [8.595, 7.397, 7.577], [8.01, 4.345, 7.389], [4.408, 5.954, 10.091], [7.079, 8.586, 5.624], [10.081, 1.046, 10.479], [4.397, 6.359, 8.5], [4.321, 5.8, 7.004], [3.373, 7.634, 12.432], [3.813, 0.006, 11.921], [9.181, 9.082, 9.691], [0.869, 8.327, 17.068], [0.089, 7.771, 15.741], [0.946, 1.65, 8.266], [9.368, 7.569, 9.041], [2.76, 8.645, 8.035], [5.921, 1.348, 9.549], [10.175, 3.093, 15.358], [8.089, 6.135, 5.398], [7.242, 4.876, 6.044], [7.534, 5.477, 12.327], [4.24, 1.697, 9.603], [2.081, 6.736, 12.53], [6.336, 0.711, 5.142], [4.381, 7.252, 11.128], [3.013, 5.155, 10.291], [6.229, 2.314, 7.181], [5.377, 10.074, 11.937], [2.561, 3.897, 12.633], [0.662, 1.818, 6.655], [0.393, 9.435, 6.048], [3.767, 2.085, 8.115], [6.037, 2.273, 5.583], [2.039, 2.406, 6.079], [8.977, 3.139, 7.852], [6.831, 1.205, 8.182], [10.225, 9.926, 10.67], [0.237, 0.528, 5.749], [6.647, 10.227, 7.56], [4.456, 2.57, 5.442], [3.451, 2.866, 6.698], [8.44, 6.74, 11.768], [1.895, 8.942, 5.606], [2.735, 3.762, 11.067], [9.952, 2.892, 6.57], [6.951, 3.549, 5.072], [3.434, 4.455, 6.98], [9.718, 8.455, 5.454], [8.378, 7.651, 5.99], [4.1, 2.907, 10.649], [1.493, 2.931, 10.479], [3.227, 8.516, 6.461], [3.0, 3.899, 15.227], [0.567, 2.735, 16.715], [10.126, 9.426, 12.181], [3.613, 6.975, 6.133], [4.38, 7.682, 13.688], [5.742, 5.086, 10.475], [6.135, 9.835, 6.063], [8.828, 6.535, 10.184], [0.512, 7.299, 8.899], [9.598, 6.736, 12.91], [0.296, 9.447, 7.661], [5.799, 5.492, 6.438], [6.31, 4.445, 11.908], [1.219, 9.546, 10.094], [1.492, 0.158, 21.398], [5.327, 8.912, 20.919], [3.869, 8.502, 16.899], [0.123, 0.162, 22.871], [1.318, 7.226, 19.291], [9.329, 1.907, 22.499], [1.491, 7.158, 21.397], [9.329, 8.906, 22.501], [0.204, 4.384, 14.572], [1.293, 3.622, 19.231], [0.738, 0.201, 19.093], [6.465, 0.024, 19.188], [5.372, 7.161, 22.877], [2.683, 3.79, 17.221], [8.184, 0.157, 22.927], [5.21, 5.42, 18.783], [2.604, 1.908, 21.115], [7.759, 7.298, 17.6], [4.011, 3.768, 18.908], [6.234, 1.923, 17.361], [0.124, 7.161, 22.872], [8.183, 3.658, 22.926], [4.076, 8.906, 22.502], [6.74, 7.158, 21.404], [5.889, 2.438, 14.628], [0.076, 5.414, 20.914], [0.059, 2.069, 18.65], [7.852, 1.908, 21.115], [9.282, 3.935, 18.602], [9.215, 6.869, 16.057], [7.595, 3.465, 17.609], [1.491, 3.658, 21.398], [4.979, 8.932, 18.771], [8.183, 7.157, 22.928], [5.372, 0.16, 22.876], [7.852, 5.409, 21.114], [9.795, 1.898, 14.373], [4.704, 1.782, 18.754], [7.854, 8.907, 21.115], [5.372, 3.66, 22.878], [4.076, 5.407, 22.504], [6.85, 5.44, 17.313], [9.287, 6.972, 18.856], [4.077, 1.907, 22.504], [7.43, 0.171, 17.345], [6.528, 7.2, 19.244], [0.077, 8.912, 20.915], [5.326, 5.413, 20.92], [3.963, 7.139, 19.14], [0.123, 3.659, 22.87], [2.931, 3.659, 22.926], [7.679, 8.153, 11.914], [1.326, 5.463, 17.323], [0.087, 5.411, 18.856], [6.541, 3.767, 19.297], [6.741, 0.157, 21.404], [3.924, 5.549, 17.142], [6.846, 8.421, 14.362], [1.186, 6.955, 14.92], [2.932, 0.158, 22.926], [2.67, 7.092, 17.58], [0.076, 1.913, 20.913], [2.605, 8.908, 21.111], [8.816, 9.232, 17.815], [9.328, 5.408, 22.5], [6.74, 3.658, 21.404], [5.325, 1.913, 20.92], [7.741, 1.959, 14.144], [6.378, 8.8, 17.102], [2.93, 7.158, 22.925], [10.477, 8.836, 18.828], [2.604, 5.408, 21.113], [8.544, 3.608, 15.68], [7.886, 0.555, 12.734], [4.144, 2.999, 13.865], [3.87, 10.495, 19.083], [1.861, 5.244, 13.974], [5.907, 8.267, 12.572], [6.582, 1.073, 11.456], [6.94, 2.941, 11.998], [2.87, 9.202, 12.238], [0.661, 7.98, 13.098], [5.166, 8.338, 15.407], [3.306, 1.942, 17.355], [5.119, 4.546, 12.975], [8.42, 9.368, 13.685], [10.118, 8.963, 14.758], [8.757, 1.598, 17.924], [7.741, 0.327, 15.334], [9.214, 5.596, 14.49]]}, "structure_after_r2SCAN": {"cell_angstrom": [10.5, 10.5, 28.0], "elements": "O O Si Si O O O O O Si O O O Si Si Si O O Si O Si O O Si O Si O Si O O O O O O O Si Si O Si O Si Si Si O O O Si Si O Si O O O O Si O O Si O O O O O O Si O O O O O Si O Hf O O O O Hf Hf Hf O O O O O Hf O Hf O Hf O O O O Hf Hf O O Hf O O O Hf Hf Hf O O O O Hf O O Hf O O Hf Hf O O O O O O O O Hf O Hf O O O O Hf O O O Hf Hf O Hf O O Hf O O O Zr O Mg Mg Mg O O Mg Mg O O Zr O O O Mg", "tags": "010111000101001111101011001110110110000000100001010000011011101101010011221212221111212121112222121211121222112221121122122111121112122122211212111111111111111111", "positions_angstrom": [[4.548, 9.423, 6.113], [9.817, 3.458, 9.197], [1.286, 8.733, 8.722], [0.337, 2.256, 9.647], [3.563, 1.267, 12.931], [3.539, 0.459, 10.318], [8.358, 1.677, 8.284], [8.595, 7.397, 7.577], [8.01, 4.345, 7.389], [4.438, 5.97, 10.082], [7.079, 8.586, 5.624], [10.089, 1.07, 10.462], [4.397, 6.359, 8.5], [4.321, 5.8, 7.004], [3.38, 7.663, 12.385], [3.791, 0.043, 11.921], [9.185, 9.098, 9.658], [0.892, 8.456, 16.954], [0.138, 7.837, 15.646], [0.946, 1.65, 8.266], [9.37, 7.574, 9.032], [2.76, 8.645, 8.035], [5.91, 1.343, 9.537], [10.208, 3.212, 15.225], [8.089, 6.135, 5.398], [7.242, 4.876, 6.044], [7.564, 5.509, 12.337], [4.238, 1.701, 9.597], [2.087, 6.765, 12.435], [6.336, 0.711, 5.142], [4.404, 7.286, 11.092], [3.051, 5.163, 10.281], [6.229, 2.314, 7.181], [5.357, 10.117, 11.953], [2.572, 3.92, 12.606], [0.662, 1.818, 6.655], [0.393, 9.435, 6.048], [3.767, 2.085, 8.115], [6.037, 2.273, 5.583], [2.039, 2.406, 6.079], [8.977, 3.139, 7.852], [6.831, 1.205, 8.182], [10.221, 9.952, 10.632], [0.237, 0.528, 5.749], [6.647, 10.227, 7.56], [4.456, 2.57, 5.442], [3.451, 2.866, 6.698], [8.445, 6.78, 11.74], [1.895, 8.942, 5.606], [2.761, 3.772, 11.048], [9.952, 2.892, 6.57], [6.951, 3.549, 5.072], [3.434, 4.455, 6.98], [9.718, 8.455, 5.454], [8.378, 7.651, 5.99], [4.131, 2.918, 10.639], [1.524, 2.946, 10.443], [3.227, 8.516, 6.461], [3.027, 4.04, 15.15], [0.587, 2.867, 16.585], [10.122, 9.453, 12.136], [3.613, 6.975, 6.133], [4.382, 7.706, 13.641], [5.792, 5.128, 10.445], [6.135, 9.835, 6.063], [8.834, 6.535, 10.166], [0.512, 7.299, 8.899], [9.597, 6.827, 12.881], [0.296, 9.447, 7.661], [5.799, 5.492, 6.438], [6.344, 4.479, 11.879], [1.219, 9.56, 10.081], [1.51, 0.302, 21.25], [5.345, 9.056, 20.77], [3.872, 8.652, 16.781], [0.142, 0.306, 22.722], [1.331, 7.361, 19.153], [9.347, 2.052, 22.35], [1.51, 7.302, 21.248], [9.347, 9.05, 22.352], [0.206, 4.522, 14.457], [1.312, 3.762, 19.075], [0.742, 0.338, 18.947], [6.495, 0.174, 19.048], [5.39, 7.305, 22.728], [2.703, 3.931, 17.143], [8.202, 0.302, 22.778], [5.234, 5.571, 18.638], [2.622, 2.052, 20.966], [7.782, 7.442, 17.464], [4.03, 3.915, 18.795], [6.271, 2.057, 17.199], [0.143, 7.305, 22.723], [8.202, 3.803, 22.777], [4.095, 9.051, 22.354], [6.759, 7.302, 21.255], [5.928, 2.45, 14.473], [0.095, 5.558, 20.765], [0.069, 2.199, 18.512], [7.87, 2.052, 20.966], [9.298, 4.071, 18.464], [9.287, 6.915, 15.982], [7.619, 3.602, 17.471], [1.51, 3.802, 21.249], [4.99, 9.082, 18.639], [8.202, 7.301, 22.779], [5.391, 0.304, 22.727], [7.871, 5.553, 20.965], [9.846, 2.009, 14.243], [4.755, 1.938, 18.609], [7.873, 9.052, 20.966], [5.391, 3.804, 22.729], [4.094, 5.552, 22.355], [6.879, 5.578, 17.164], [9.295, 7.12, 18.736], [4.095, 2.051, 22.355], [7.452, 0.302, 17.206], [6.549, 7.341, 19.094], [0.096, 9.057, 20.766], [5.344, 5.557, 20.771], [3.979, 7.286, 19.013], [0.142, 3.804, 22.721], [2.95, 3.803, 22.777], [7.666, 8.184, 11.831], [1.34, 5.607, 17.188], [0.092, 5.556, 18.711], [6.553, 3.893, 19.141], [6.76, 0.301, 21.255], [3.955, 5.696, 17.016], [6.888, 8.414, 14.307], [1.294, 7.083, 14.842], [2.95, 0.302, 22.777], [2.689, 7.233, 17.45], [0.095, 2.057, 20.764], [2.624, 9.053, 20.962], [8.833, 9.36, 17.671], [9.346, 5.552, 22.351], [6.758, 3.803, 21.255], [5.344, 2.058, 20.771], [7.799, 2.015, 14.005], [6.386, 8.942, 16.975], [2.949, 7.302, 22.776], [10.486, 8.972, 18.69], [2.622, 5.553, 20.964], [8.561, 3.724, 15.528], [7.926, 0.586, 12.622], [4.136, 3.038, 13.842], [3.908, 10.66, 18.944], [1.892, 5.329, 13.91], [5.91, 8.289, 12.519], [6.555, 1.111, 11.435], [6.992, 2.984, 11.916], [2.858, 9.227, 12.218], [0.704, 8.051, 13.034], [5.184, 8.414, 15.325], [3.373, 2.093, 17.191], [5.129, 4.567, 12.916], [8.438, 9.403, 13.611], [10.126, 9.022, 14.68], [8.782, 1.729, 17.766], [7.803, 0.393, 15.201], [9.12, 5.633, 14.41]]}, "run_times": ["melt and quench of 2 cells with the learned potential PET-MAD, 64 runs (162 atoms): 2,016 to 4,498 s each on 4 vCPUs (AMD EPYC, Intel Xeon).", "r²SCAN relaxation, 128 runs (162 atoms): 100 to 1,011 s each on 16 vCPUs (AMD EPYC, Intel Xeon).", "HSE06 single point, 4 runs (162 atoms): 415 to 846 s each on 16 vCPUs (AMD EPYC, Intel Xeon)."]}